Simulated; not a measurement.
{"formula": "Pd2HfAl", "space_group": "Fm-3m", "property": "the elastic constants, and the bulk, shear and Young's moduli, in a hybrid", "method": {"name": "small strains in a hybrid, starting from the crystal as relaxed in r²SCANh", "program": "dft", "run_in": "r²SCANh", "as_run": ["There are no elastic constants in r²SCANh. A strained cell's energy doesn't fit a stress that is linear in the strain, as happens near an instability. That was in r²SCAN at r²SCANh's lattice, where the cells are first relaxed, so none was run in r²SCANh."], "in_general": "The crystal is strained slightly along each independent direction, in the hybrid that relaxed it and its own magnetic order. Each cell's atoms are relaxed on a coarse k-mesh, and r²SCAN's change of stress on a fine one corrects for that, except in a magnetic or correlated insulator, or where a strain nearly closes r²SCAN's gap. The moduli are Hill's means at 0 K. The DFT code relaxes the crystal and each strained cell's atoms, and gives the stresses. Our own scripts combine them and fit the constants."}, "values": {"bulk_modulus_in_GPa": null, "shear_modulus_in_GPa": null, "Young's_modulus_in_GPa": null}, "structure": {"cell": {"a": 6.378}, "sites": [["Pd", "8c", 0.25, 0.25, 0.25], ["Hf", "4a", 0, 0, 0], ["Al", "4b", 0.5, 0.5, 0.5]], "relaxed_in": "r²SCANh", "starting_structure": "a calculated one from the Materials Project"}, "notes_on_the_results": {"notes": ["There are no elastic constants in r²SCANh. A strained cell's energy doesn't fit a stress that is linear in the strain, as happens near an instability. That was in r²SCAN at r²SCANh's lattice, where the cells are first relaxed, so none was run in r²SCANh."]}, "run_times": {"this_calculation": ["r²SCAN relaxation in a fixed cell for the elastic constants (4 atoms, 16×16×16 k-mesh, 1 step): 16 s on 4 vCPUs (Intel Xeon).", "r²SCAN relaxation in a fixed cell for the elastic constants, 2 runs (4 atoms, 16×16×16 k-mesh): 63 s (5 steps) and 87 s (6 steps) on 16 vCPUs.", "Together these used 41 vCPU-minutes."]}}